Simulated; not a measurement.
{"formula": "Ti2VAl", "space_group": "Cmcm", "property": "electric field gradients and quadrupole couplings", "method": {"name": "r²SCAN", "program": "dft", "known_error": "In our tests on 74 crystals, none a known magnet or with a U, 83 quadrupole couplings lay typically 10% from the measured ones, but small ones can be far off, and in four salts with nearly degenerate d orbitals Fe's Mössbauer splittings were mostly 1.6 to 3 times too large."}, "notes": ["The gradients are for atoms at rest. Vzz is the tensor's principal value of largest size. A coupling is the size of eQVzz/h, for the isotope's tabulated quadrupole moment Q (Stone, IAEA, INDC(NDS)-0833, 2021).", "The gradients are those of the magnetic state, whose order, uneven filling of the orbitals or slight distortion can give a site a gradient or an asymmetry that the structure's symmetry forbids. Where it makes a site's atoms differ, the largest is given. An NQR line leaves out the hyperfine field of that order, which would split it.", "The remaining notes are on the crystal's structure and ground state.", "r²SCAN can give a metal moments that are too large, or that the real one lacks, and can choose the wrong order."], "caution": "Some of these results are doubtful; see the notes after them.", "structure": {"cell": {"a": 6.139, "b": 9.247, "c": 4.529}, "sites": [["Ti", "8g", 0.2454, 0.1064, 0.25], ["V", "4c", 0, 0.3633, 0.25], ["Al", "4c", 0, 0.8469, 0.25]], "relaxed_in": "r²SCAN", "starting_structure": "a guess, made by putting other elements into another crystal's structure, and relaxing or resizing it with learned potentials"}, "values": {"sites": {"Ti": {"Vzz_1e21_V_per_m2": -1.58, "asymmetry": 0.32, "isotope": "49Ti", "quadrupole_coupling_size_MHz": 9.42, "highest_NQR_line_MHz": 2.0}, "V": {"Vzz_1e21_V_per_m2": -0.21, "asymmetry": 0.44, "isotope": "51V", "quadrupole_coupling_size_MHz": 0.259, "highest_NQR_line_MHz": 0.054}, "Al": {"Vzz_1e21_V_per_m2": 0.16, "asymmetry": 0.27, "Vzz_axis": "along a", "isotope": "27Al", "quadrupole_coupling_size_MHz": 0.55, "highest_NQR_line_MHz": 0.163}}}, "ground_state": {"method": "r²SCAN", "program": "dft", "energy_above_hull_meV_per_atom": 3, "magnetic_order": "ferromagnetic"}, "notes_on_the_results": {"notes": ["By Löwdin's projections, Al's p orbital along the axis of Vzz holds 0.97 electrons, and the two across it 0.95 each on average. These counts move charge from anions to cations, so they compare only between sites with like neighbours, and to about 0.03 electron. In our tests an imbalance of under 0.2 electron followed the gradient poorly.", "At Ti and V, a coarser mesh of k-points may change the gradient by up to a quarter, or by 0.04 × 10²¹ V/m² where it is small."]}, "run_times": {"this_property": ["r²SCAN single point with electric field gradients, 2 runs (8 atoms, spin-polarised): 52 s (1,512 k-points) and 61 s (3,120 k-points) on 16 vCPUs (Intel Xeon).", "r²SCAN single point (8 atoms, 672 k-points, spin-polarised): 24 s on 16 vCPUs (Intel Xeon).", "Together these used 37 vCPU-minutes."]}}